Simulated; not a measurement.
{"series": "A molecule parts over two of the surface's atoms (the proton's relay: none; the surface: bare GaSb(110); the atoms to which its halves are drawn: Ga and Sb)", "what_changes": "the etchant", "about": "These values are gathered from the members' own records, and the series may have further members that aren't given here. A pair of members is compared in the methods that have both. The methods disagree on it if two put it in opposite orders, each by more than any stated margin, and it's otherwise too close to tell if one is within that margin. Signs are counted likewise. A percentage is null where the mean size is within the margin. Agreement between methods doesn't show that they're right.", "quantities": [{"quantity": "the barrier from the lowest earlier minimum on the surface to the saddle, in eV", "methods_and_checks": ["Plane-wave PAW DFT on slabs in VASP 6.6.1, with no zero-point terms. A learned potential proposed the structures, r²SCAN+rVV10 converged them, and any other method is a single point on those. This sort of step hasn't been checked against measurements. Where 17 saddles from the same search were set against experiments, mostly for small molecules on silicon and metals, r²SCAN+rVV10's energy from the gas was off by 0.38 eV on average (70% of their mean size), and too low in 16. These checks, and any counts of repeated searches, are from calculations in our DFT code, another code. The quickest 26 of 28 steps that were searched afresh in both codes had the same sort of outcome, though in one a search found only a part of the path. Their r²SCAN+rVV10 barriers and other energies differed by a mean 0.018 eV (under 2%), and by at most 0.05 eV but for two reaction energies (0.13 and 0.28 eV), whose searches probably found different products. The other 2 weren't compared. RPBE has no dispersion term, so can put a state that dispersion binds, as it does a large adsorbed molecule, far too high. The methods' agreement is therefore also counted without it."], "members": [{"member": "HBr", "note": "A path with no barrier was found."}, {"member": "HCl", "r²SCAN+rVV10": 0.06, "HSE06-D3(BJ)": 0.12, "rev-vdW-DF2": 0.05, "RPBE": 0.1}, {"member": "HF", "r²SCAN+rVV10": 0.5, "HSE06-D3(BJ)": 0.63, "rev-vdW-DF2": 0.43, "RPBE": 0.53}], "agreement": {"margin": 0.03, "all methods but RPBE": {"on_each_member's_sign": {"agree": 2, "disagree": 0}, "on_each_pair's_order": {"agree": 1, "disagree": 0}}, "all methods": {"on_each_member's_sign": {"agree": 2, "disagree": 0}, "on_each_pair's_order": {"agree": 1, "disagree": 0}}, "HSE06-D3(BJ) against r²SCAN+rVV10": {"on_each_member's_sign": {"agree": 2, "disagree": 0}, "on_each_pair's_order": {"agree": 1, "disagree": 0}, "mean_difference": 0.095, "mean_absolute_difference_as_percent_of_the_mean_size": 33.9, "mean_absolute_difference_in_changes_between_members_as_percent_of_their_mean_size": 15.9}, "rev-vdW-DF2 against r²SCAN+rVV10": {"on_each_member's_sign": {"agree": 2, "disagree": 0}, "on_each_pair's_order": {"agree": 1, "disagree": 0}, "mean_difference": -0.04, "mean_absolute_difference_as_percent_of_the_mean_size": 14.3, "mean_absolute_difference_in_changes_between_members_as_percent_of_their_mean_size": 13.6}, "RPBE against r²SCAN+rVV10": {"on_each_member's_sign": {"agree": 2, "disagree": 0}, "on_each_pair's_order": {"agree": 1, "disagree": 0}, "mean_difference": 0.035, "mean_absolute_difference_as_percent_of_the_mean_size": 12.5, "mean_absolute_difference_in_changes_between_members_as_percent_of_their_mean_size": 2.3}}}, {"quantity": "the largest rise on the whole way from the reactants to the products, any desorption included, in eV", "methods_and_checks": ["Plane-wave PAW DFT on slabs in VASP 6.6.1, with no zero-point terms. A learned potential proposed the structures, r²SCAN+rVV10 converged them, and any other method is a single point on those. This sort of step hasn't been checked against measurements. Where 17 saddles from the same search were set against experiments, mostly for small molecules on silicon and metals, r²SCAN+rVV10's energy from the gas was off by 0.38 eV on average (70% of their mean size), and too low in 16. These checks, and any counts of repeated searches, are from calculations in our DFT code, another code. The quickest 26 of 28 steps that were searched afresh in both codes had the same sort of outcome, though in one a search found only a part of the path. Their r²SCAN+rVV10 barriers and other energies differed by a mean 0.018 eV (under 2%), and by at most 0.05 eV but for two reaction energies (0.13 and 0.28 eV), whose searches probably found different products. The other 2 weren't compared. RPBE has no dispersion term, so can put a state that dispersion binds, as it does a large adsorbed molecule, far too high. The methods' agreement is therefore also counted without it."], "members": [{"member": "HBr", "note": "A path with no barrier was found. The rise from the adsorbed complex is unknown."}, {"member": "HCl", "r²SCAN+rVV10": 0.06, "HSE06-D3(BJ)": 0.12, "rev-vdW-DF2": 0.05, "RPBE": 0.1}, {"member": "HF", "r²SCAN+rVV10": 0.5, "HSE06-D3(BJ)": 0.63, "rev-vdW-DF2": 0.43, "RPBE": 0.53}], "agreement": {"margin": 0.03, "all methods but RPBE": {"on_each_member's_sign": {"agree": 2, "disagree": 0}, "on_each_pair's_order": {"agree": 1, "disagree": 0}}, "all methods": {"on_each_member's_sign": {"agree": 2, "disagree": 0}, "on_each_pair's_order": {"agree": 1, "disagree": 0}}, "HSE06-D3(BJ) against r²SCAN+rVV10": {"on_each_member's_sign": {"agree": 2, "disagree": 0}, "on_each_pair's_order": {"agree": 1, "disagree": 0}, "mean_difference": 0.095, "mean_absolute_difference_as_percent_of_the_mean_size": 33.9, "mean_absolute_difference_in_changes_between_members_as_percent_of_their_mean_size": 15.9}, "rev-vdW-DF2 against r²SCAN+rVV10": {"on_each_member's_sign": {"agree": 2, "disagree": 0}, "on_each_pair's_order": {"agree": 1, "disagree": 0}, "mean_difference": -0.04, "mean_absolute_difference_as_percent_of_the_mean_size": 14.3, "mean_absolute_difference_in_changes_between_members_as_percent_of_their_mean_size": 13.6}, "RPBE against r²SCAN+rVV10": {"on_each_member's_sign": {"agree": 2, "disagree": 0}, "on_each_pair's_order": {"agree": 1, "disagree": 0}, "mean_difference": 0.035, "mean_absolute_difference_as_percent_of_the_mean_size": 12.5, "mean_absolute_difference_in_changes_between_members_as_percent_of_their_mean_size": 2.3}}}, {"quantity": "the saddle's energy from the gas, in eV", "methods_and_checks": ["Plane-wave PAW DFT on slabs in VASP 6.6.1, with no zero-point terms. A learned potential proposed the structures, r²SCAN+rVV10 converged them, and any other method is a single point on those. This sort of step hasn't been checked against measurements. Where 17 saddles from the same search were set against experiments, mostly for small molecules on silicon and metals, r²SCAN+rVV10's energy from the gas was off by 0.38 eV on average (70% of their mean size), and too low in 16. These checks, and any counts of repeated searches, are from calculations in our DFT code, another code. The quickest 26 of 28 steps that were searched afresh in both codes had the same sort of outcome, though in one a search found only a part of the path. Their r²SCAN+rVV10 barriers and other energies differed by a mean 0.018 eV (under 2%), and by at most 0.05 eV but for two reaction energies (0.13 and 0.28 eV), whose searches probably found different products. The other 2 weren't compared. RPBE has no dispersion term, so can put a state that dispersion binds, as it does a large adsorbed molecule, far too high. The methods' agreement is therefore also counted without it."], "members": [{"member": "HBr", "note": "A path with no barrier was found."}, {"member": "HCl", "r²SCAN+rVV10": -0.4, "HSE06-D3(BJ)": -0.39, "rev-vdW-DF2": -0.37, "RPBE": 0.09}, {"member": "HF", "r²SCAN+rVV10": 0.04, "HSE06-D3(BJ)": 0.23, "rev-vdW-DF2": 0.04, "RPBE": 0.36}], "agreement": {"margin": 0.03, "all methods but RPBE": {"on_each_member's_sign": {"agree": 2, "disagree": 0}, "on_each_pair's_order": {"agree": 1, "disagree": 0}}, "all methods": {"on_each_member's_sign": {"agree": 1, "disagree": 1}, "on_each_pair's_order": {"agree": 1, "disagree": 0}}, "HSE06-D3(BJ) against r²SCAN+rVV10": {"on_each_member's_sign": {"agree": 2, "disagree": 0}, "on_each_pair's_order": {"agree": 1, "disagree": 0}, "mean_difference": 0.1, "mean_absolute_difference_as_percent_of_the_mean_size": 45.5, "mean_absolute_difference_in_changes_between_members_as_percent_of_their_mean_size": 40.9}, "rev-vdW-DF2 against r²SCAN+rVV10": {"on_each_member's_sign": {"agree": 2, "disagree": 0}, "on_each_pair's_order": {"agree": 1, "disagree": 0}, "mean_difference": 0.015, "mean_absolute_difference_as_percent_of_the_mean_size": 6.8, "mean_absolute_difference_in_changes_between_members_as_percent_of_their_mean_size": 6.8}, "RPBE against r²SCAN+rVV10": {"on_each_member's_sign": {"agree": 1, "disagree": 1}, "on_each_pair's_order": {"agree": 1, "disagree": 0}, "mean_difference": 0.405, "mean_absolute_difference_as_percent_of_the_mean_size": 184.1, "mean_absolute_difference_in_changes_between_members_as_percent_of_their_mean_size": 38.6}}}, {"quantity": "the adsorption energy, in eV", "methods_and_checks": ["Plane-wave PAW DFT on slabs in VASP 6.6.1, with no zero-point terms. A learned potential proposed the structures, r²SCAN+rVV10 converged them, and any other method is a single point on those. This sort of step hasn't been checked against measurements. Where 17 saddles from the same search were set against experiments, mostly for small molecules on silicon and metals, r²SCAN+rVV10's energy from the gas was off by 0.38 eV on average (70% of their mean size), and too low in 16. These checks, and any counts of repeated searches, are from calculations in our DFT code, another code. The quickest 26 of 28 steps that were searched afresh in both codes had the same sort of outcome, though in one a search found only a part of the path. Their r²SCAN+rVV10 barriers and other energies differed by a mean 0.018 eV (under 2%), and by at most 0.05 eV but for two reaction energies (0.13 and 0.28 eV), whose searches probably found different products. The other 2 weren't compared. RPBE has no dispersion term, so can put a state that dispersion binds, as it does a large adsorbed molecule, far too high. The methods' agreement is therefore also counted without it."], "members": [{"member": "HBr", "r²SCAN+rVV10": -0.35, "HSE06-D3(BJ)": -0.45, "rev-vdW-DF2": -0.32, "RPBE": 0.09}, {"member": "HCl", "r²SCAN+rVV10": -0.46, "HSE06-D3(BJ)": -0.51, "rev-vdW-DF2": -0.42, "RPBE": -0.01}, {"member": "HF", "r²SCAN+rVV10": -0.46, "HSE06-D3(BJ)": -0.4, "rev-vdW-DF2": -0.39, "RPBE": -0.17}], "agreement": {"margin": 0.03, "all methods but RPBE": {"on_each_member's_sign": {"agree": 3, "disagree": 0}, "on_each_pair's_order": {"agree": 1, "disagree": 1, "too_close_to_tell": 1}}, "all methods": {"on_each_member's_sign": {"agree": 1, "disagree": 1, "too_close_to_tell": 1}, "on_each_pair's_order": {"agree": 1, "disagree": 2}}, "HSE06-D3(BJ) against r²SCAN+rVV10": {"on_each_member's_sign": {"agree": 3, "disagree": 0}, "on_each_pair's_order": {"agree": 1, "disagree": 1, "too_close_to_tell": 1}, "mean_difference": -0.03, "mean_absolute_difference_as_percent_of_the_mean_size": 16.5, "mean_absolute_difference_in_changes_between_members_as_percent_of_their_mean_size": 145.5}, "rev-vdW-DF2 against r²SCAN+rVV10": {"on_each_member's_sign": {"agree": 3, "disagree": 0}, "on_each_pair's_order": {"agree": 2, "disagree": 0, "too_close_to_tell": 1}, "mean_difference": 0.0467, "mean_absolute_difference_as_percent_of_the_mean_size": 11.0, "mean_absolute_difference_in_changes_between_members_as_percent_of_their_mean_size": 36.4}, "RPBE against r²SCAN+rVV10": {"on_each_member's_sign": {"agree": 1, "disagree": 1, "too_close_to_tell": 1}, "on_each_pair's_order": {"agree": 2, "disagree": 0, "too_close_to_tell": 1}, "mean_difference": 0.393, "mean_absolute_difference_as_percent_of_the_mean_size": 92.9, "mean_absolute_difference_in_changes_between_members_as_percent_of_their_mean_size": 145.5}}}, {"quantity": "the reaction energy, in eV", "methods_and_checks": ["Plane-wave PAW DFT on slabs in VASP 6.6.1, with no zero-point terms. A learned potential proposed the structures, r²SCAN+rVV10 converged them, and any other method is a single point on those. This sort of step hasn't been checked against measurements. Where 17 saddles from the same search were set against experiments, mostly for small molecules on silicon and metals, r²SCAN+rVV10's energy from the gas was off by 0.38 eV on average (70% of their mean size), and too low in 16. These checks, and any counts of repeated searches, are from calculations in our DFT code, another code. The quickest 26 of 28 steps that were searched afresh in both codes had the same sort of outcome, though in one a search found only a part of the path. Their r²SCAN+rVV10 barriers and other energies differed by a mean 0.018 eV (under 2%), and by at most 0.05 eV but for two reaction energies (0.13 and 0.28 eV), whose searches probably found different products. The other 2 weren't compared. RPBE has no dispersion term, so can put a state that dispersion binds, as it does a large adsorbed molecule, far too high. The methods' agreement is therefore also counted without it."], "members": [{"member": "HBr", "note": "Its path ends as Br (on 1 Ga) + H (on 1 Sb). It's to the lowest product found, which is at another bond or site than the path. The path's own is -1.07 eV in r²SCAN+rVV10.", "r²SCAN+rVV10": -1.28, "HSE06-D3(BJ)": -1.39, "rev-vdW-DF2": -1.16, "RPBE": -0.71}, {"member": "HCl", "note": "Its path ends as Cl (on 1 Ga) + H (on 1 Sb). It's to the lowest product found, which is at another bond or site than the path. The path's own is -0.89 eV in r²SCAN+rVV10.", "r²SCAN+rVV10": -1.12, "HSE06-D3(BJ)": -1.16, "rev-vdW-DF2": -0.99, "RPBE": -0.57}, {"member": "HF", "note": "Its path ends as F (on 1 Ga) + H (on 1 Sb). It's to the lowest product found, which is at another bond or site than the path. The path's own is -0.46 eV in r²SCAN+rVV10. ", "r²SCAN+rVV10": -0.72, "HSE06-D3(BJ)": -0.6, "rev-vdW-DF2": -0.61, "RPBE": -0.36}], "agreement": {"margin": 0.03, "all methods but RPBE": {"on_each_member's_sign": {"agree": 3, "disagree": 0}, "on_each_pair's_order": {"agree": 3, "disagree": 0}}, "all methods": {"on_each_member's_sign": {"agree": 3, "disagree": 0}, "on_each_pair's_order": {"agree": 3, "disagree": 0}}, "HSE06-D3(BJ) against r²SCAN+rVV10": {"on_each_member's_sign": {"agree": 3, "disagree": 0}, "on_each_pair's_order": {"agree": 3, "disagree": 0}, "mean_difference": -0.01, "mean_absolute_difference_as_percent_of_the_mean_size": 8.7, "mean_absolute_difference_in_changes_between_members_as_percent_of_their_mean_size": 41.1}, "rev-vdW-DF2 against r²SCAN+rVV10": {"on_each_member's_sign": {"agree": 3, "disagree": 0}, "on_each_pair's_order": {"agree": 3, "disagree": 0}, "mean_difference": 0.12, "mean_absolute_difference_as_percent_of_the_mean_size": 11.5, "mean_absolute_difference_in_changes_between_members_as_percent_of_their_mean_size": 3.6}, "RPBE against r²SCAN+rVV10": {"on_each_member's_sign": {"agree": 3, "disagree": 0}, "on_each_pair's_order": {"agree": 3, "disagree": 0}, "mean_difference": 0.493, "mean_absolute_difference_as_percent_of_the_mean_size": 47.4, "mean_absolute_difference_in_changes_between_members_as_percent_of_their_mean_size": 37.5}}}]}